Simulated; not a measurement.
{"formula": "CaPdSi", "space_group": "P2_13", "property": "electric field gradients and quadrupole couplings", "method": {"name": "r²SCAN", "program": "our DFT code", "known_error": "In our tests on 74 crystals, 83 quadrupole couplings of various elements lay typically 10% from the measured ones, and within 25% four times in five, though small ones can be far off."}, "notes": ["The gradients are for atoms at rest. Vzz is the tensor's principal value of largest size. A coupling is the size of eQVzz/h, for the isotope's tabulated quadrupole moment Q (Stone, IAEA, INDC(NDS)-0833, 2021).", "The gradient at Pd is what is left of large parts that cancel. In our repeats of gradients over 0.3 × 10²¹ V/m² that passed our other checks, our DFT code's and VASP's sizes differed by over a quarter at 3 of 36 sites of Pd and 12 of 55 of Pt."], "caution": "Some of these results are doubtful; see the notes after them.", "structure": {"cell": {"a": 6.351}, "sites": [["Ca", "4a", 0.1228, 0.1228, 0.1228], ["Pd", "4a", 0.4164, 0.4164, 0.4164], ["Si", "4a", 0.8283, 0.8283, 0.8283]], "relaxed_in": "r²SCAN", "starting_structure": "a calculated one from the Alexandria database"}, "values": {"sites": {"Ca": {"Vzz_1e21_V_per_m2": 0.53, "asymmetry": 0.0, "Vzz_axis": "along ⟨111⟩ (along its bonds to Pd and Si)", "isotope": "43Ca", "quadrupole_coupling_size_MHz": 0.528, "highest_NQR_line_MHz": 0.113}, "Pd": {"Vzz_1e21_V_per_m2": 7.99, "asymmetry": 0.0, "isotope": "105Pd", "quadrupole_coupling_size_MHz": 127, "highest_NQR_line_MHz": 38.2}, "Si": {"Vzz_1e21_V_per_m2": 3.03, "asymmetry": 0.0}}}, "ground_state": {"method": "r²SCAN", "program": "our DFT code", "energy_above_hull_meV_per_atom": 44, "magnetic_order": "none"}, "notes_on_the_results": {"notes": ["Among the atoms of Ca, Vzz lies along 4 different directions.", "At Pd and Si, a coarser mesh of k-points may change the gradient by up to a quarter, or by 0.04 × 10²¹ V/m² where it is small.", "The remaining notes are on the crystal's structure and ground state.", "Another structure of this formula, one from the Materials Project in space group P2_1/c, lies 37 meV per atom below the crystal."]}, "run_times": {"this_property": ["Our DFT code, r²SCAN single point with electric field gradients, 2 runs (12 atoms): 20 s (432 k-points) and 27 s (686 k-points) on 4 vCPUs (Intel Xeon)."]}}